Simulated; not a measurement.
{"formula": "NH4NaSO4·2H2O", "space_group": "P2_12_12_1", "property": "relaxed structure and formation energy", "method": {"name": "r²SCAN+rVV10", "program": "dft", "known_error": "On molecular and organic crystals with hydrogen in our tests, none with a Hubbard U, it put 14 formation energies 0.1 eV per atom below their measured enthalpies, and made volumes 5% too small, on average. Its competing phases and elements may have used any of our builds. Put on one zero, their energies agreed within 0.13 meV per atom in nine of ten, but about one magnetic run in fifty ended in another state."}, "notes": ["The hull is built from a list of measured and predicted phases of these elements, in the same method. Most of those were relaxed by a learned potential and then loosely by DFT, which in a few left the potential's cell as it was.", "The formation energy leaves out zero-point energy, which matters with so much hydrogen, and in our tests those of compounds rich in N–H bonds lay 0.06 to 0.19 eV per atom below their measured enthalpies.", "A label such as H1 counts that element's sites, in the structure's order.", "Our list of phases has no other structure of this formula, so none was compared.", "The gap in r²SCAN+rVV10 is typically 20 to 30% too narrow, by our tests."], "structure": {"cell": {"a": 6.193, "b": 8.011, "c": 12.637}, "sites": [["Na", "4a", 0.0813, 0.2315, 0.4873], ["N", "4a", 0.1362, 0.1451, 0.1568], ["H", "4a", -0.0011, 0.7203, 0.3418], ["H", "4a", 0.1267, 0.6001, 0.824], ["H", "4a", 0.1385, 0.077, 0.0876], ["H", "4a", 0.1407, 0.0665, 0.2215], ["H", "4a", 0.1601, 0.4724, 0.9133], ["H", "4a", 0.2066, 0.7675, 0.1981], ["H", "4a", 0.2324, 0.4066, 0.6527], ["H", "4a", 0.2339, 0.7746, 0.6578], ["S", "4a", 0.1235, 0.1071, 0.884], ["O", "4a", 0.0731, 0.5828, 0.6828], ["O", "4a", 0.1088, 0.2668, 0.9403], ["O", "4a", 0.1406, 0.9677, 0.9607], ["O", "4a", 0.1718, 0.592, 0.8977], ["O", "4a", 0.1833, 0.8939, 0.3133], ["O", "4a", 0.1955, 0.6985, 0.1347]], "relaxed_in": "r²SCAN+rVV10", "before_relaxation": {"source": "a calculated one from the Materials Project", "space_group": "P2_12_12_1", "cell": {"a": 6.418, "b": 8.21, "c": 12.886}, "sites": [["Na", "4a", 0.0822, 0.234, 0.4846], ["N", "4a", 0.1304, 0.1765, 0.1492], ["H", "4a", 0.0056, 0.7435, 0.3435], ["H", "4a", 0.1214, 0.5932, 0.8255], ["H", "4a", 0.1326, 0.1173, 0.0782], ["H", "4a", 0.1444, 0.092, 0.2092], ["H", "4a", 0.1572, 0.4664, 0.912], ["H", "4a", 0.2117, 0.7826, 0.1923], ["H", "4a", 0.228, 0.3947, 0.655], ["H", "4a", 0.2465, 0.7403, 0.653], ["S", "4a", 0.1253, 0.0932, 0.8735], ["O", "4a", 0.0774, 0.5721, 0.6842], ["O", "4a", 0.1293, 0.256, 0.923], ["O", "4a", 0.1439, 0.9659, 0.9553], ["O", "4a", 0.1613, 0.5852, 0.8993], ["O", "4a", 0.1971, 0.9206, 0.2979], ["O", "4a", 0.1991, 0.7061, 0.1332]]}}, "values": {"formation_energy_eV_per_atom": -1.195, "energy_above_hull_meV_per_atom": 1, "cohesive_energy_eV_per_atom": 3.83, "band_gap_eV": 5.71, "gap_is_direct": false, "least_direct_gap_eV": 5.74, "density_g_per_cm3": 1.83, "volume_Å3_per_atom": 9.22, "magnetic_order": "none", "dimensions_of_bonding": 1, "is_polar": false, "nearest_neighbours_Å": {"H–O": 0.97, "N–H": 1.03, "S–O": 1.47, "Na–O": 2.32}, "neighbours": {"Na": "6 O at 2.32 to 2.43 Å [NaO₆ octahedron, angles 80 to 111°]", "N": "4 H at 1.03 Å", "H1, H3, H4 and H8": "1 N at 1.03 Å, facing 1 O at 1.82 to 1.86 Å (N–H···O 160 to 177°)", "H2, H6 and H7": "1 O at 0.97 to 0.98 Å, facing 1 O at 1.76 to 1.82 Å (O–H···O 170 to 173°)", "H5": "1 O at 0.98 Å, facing 1 O at 1.71 Å (O–H···O 174°)", "S": "4 O (1 at 1.47, 1 at 1.48 and 2 at 1.49 Å)", "O1, O2 and O5": "1 S at 1.47 to 1.49 Å", "O3": "1 S at 1.48 Å and 2 Na at 2.37 and 2.43 Å", "O4 and O6": "2 H at 0.97 to 0.98 Å (104 to 105° apart) and 2 Na at 2.32 to 2.41 Å (Na–O–Na 82 to 83°)"}, "shortest_distances_of_other_pairs_Å": {"Na–Na": 3.13}, "lowest_mixture_of_other_formulas": [{"formula": "(NH4)2SO4", "space_group": "Pna2_1", "share_of_atoms": 0.441, "formation_energy_eV_per_atom": -0.92, "structure_is_from": "the Materials Project"}, {"formula": "H2O", "space_group": "R-3", "share_of_atoms": 0.353, "formation_energy_eV_per_atom": -1.067, "structure_is_from": "the Materials Project"}, {"formula": "Na2SO4", "space_group": "Fddd", "share_of_atoms": 0.206, "formation_energy_eV_per_atom": -2.009, "structure_is_from": "the Materials Project"}], "energy_above_that_mixture_meV_per_atom": 1}, "measured": ["Measured: density 1.747 g/cm³ (lecontite, from X-ray cell).", "Measured: density 1.745 g/cm³ (lecontite, phase I, 298 K)."], "notes_on_the_results": {"notes": ["DFT reaches this structure both by itself and after a learned potential has taken the relaxation's first steps. No distortion of lower symmetry was looked for, except any that an order of spins or orbitals brings, so the crystal may be unstable against one.", "Through its 6 O, Na shares faces with 2 Na, and corners with 2 S. Through its 4 O, S shares corners with 2 Na. That count leaves out N.", "The strongest bonds, judged by their lengths, form chains and separate NH₄ groups, and the shortest contact between those is H–O at 1.71 Å. That joins two of one kind of part, and not parts of different kinds. Between atoms other than H it is O–O at 2.69 Å.", "The formation energy is relative to bcc Na, N₂ molecules, H₂ molecules, orthorhombic S₈ and O₂ molecules.", "The relaxed crystal is itself among the listed phases, one from the Materials Project, and the Materials Project or the COD lists a sample in its space group.", "No moments survive from a start with parallel spins.", "The band gap is indirect, from a point near k = (0.28, 0, 0) to Γ. At their nearest, the two edges' k-points lie 0.29 Å⁻¹ apart. The least direct gap lies at Γ. Here k is in the reciprocal axes of the conventional cell."]}, "run_times": {"relaxation_and_ground_state": ["The learned potential PET-MAD, first guess at the structure, which DFT may not use (68 atoms): 33 s on 4 vCPUs (AMD EPYC).", "r²SCAN+rVV10 single point, 2 runs (68 atoms, 18 k-points, spin-polarised): 26 to 33 s each on 16 vCPUs (AMD EPYC).", "r²SCAN+rVV10 relaxation, 4 runs (68 atoms): from 23 s (12 k-points, 5 steps) to 49 s (18 k-points, 10 steps) on 16 vCPUs (AMD EPYC), summing to 2.2 min.", "r²SCAN+rVV10 single point with band energies, 2 runs (68 atoms, 18 k-points): 17 s (bands at 11 k-points) and 40 s (bands at 43 k-points) on 16 vCPUs (AMD EPYC).", "Together these used 69 vCPU-minutes."]}}